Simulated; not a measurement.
{"formula": "Sr3MoO6", "space_group": "C2/m", "property": "infrared spectrum", "method": {"name": "r²SCAN, from the harmonic vibrations at Γ and the Born charges", "program": "dft", "known_error": "In our tests of r²SCAN on 200 measured infrared and Raman lines of 41 crystals, half of the frequencies were within 1.6% and nine in ten within 7%, soft ones worst, but no intensity was compared with a measurement."}, "notes": ["By symmetry, the optical modes are 7Ag + 5Bg, seen in Raman spectra alone; and 6Au + 9Bu, seen in infrared spectra alone.", "Only a few kinds of bond are examined in naming a mode's motion, so it may also stretch others.", "The lines are at their harmonic, transverse frequencies. Stability away from Γ wasn't calculated. Intensities are areas, averaged over directions and for a mole of the formula as it's written. A relative one has the largest as 100, and is null where symmetry forbids the line. Brackets give the direction of the field that is absorbed. Only the main shares of the kinetic energy are given.", "The remaining notes are on the crystal's structure and ground state.", "The gap in r²SCAN is typically 20 to 30% too narrow, by our tests."], "caution": "Some of these results are doubtful; see the notes after them.", "structure": {"cell": {"a": 10.072, "b": 5.887, "c": 5.981, "beta": 123.44}, "sites": [["Sr", "2a", 0, 0, 0], ["Sr", "4i", 0.2442, 0, 0.7227], ["Mo", "2d", 0, 0.5, 0.5], ["O", "4i", 0.2882, 0, 0.1796], ["O", "8j", 0.064, 0.271, 0.3481]], "relaxed_in": "r²SCAN", "starting_structure": "a calculated one from the Alexandria database"}, "values": {"infrared_active_lines": 15, "strongest_line_cm-1": 522, "its_intensity_km_per_mol": 1871, "total_intensity_km_per_mol": 11451, "highest_polar_longitudinal_frequency_cm-1": 725, "lines": [{"frequency_cm-1": 29, "symmetry": "Au (∥ b)", "relative_intensity": 20, "raman_active": false, "kinetic_energy": "O 63%, Sr 31%"}, {"frequency_cm-1": 76, "symmetry": "Bg", "relative_intensity": null, "raman_active": true, "kinetic_energy": "Sr 67%, O 33%"}, {"frequency_cm-1": 133, "symmetry": "Ag", "relative_intensity": null, "raman_active": true, "kinetic_energy": "Sr 100%"}, {"frequency_cm-1": 135, "symmetry": "Bg", "relative_intensity": null, "raman_active": true, "kinetic_energy": "O 100%", "motion": "turns MoO₆ groups"}, {"frequency_cm-1": 142, "symmetry": "Bu (⊥ b)", "relative_intensity": 12, "raman_active": false, "kinetic_energy": "Sr 81%"}, {"frequency_cm-1": 152, "symmetry": "Ag", "relative_intensity": null, "raman_active": true, "kinetic_energy": "Sr 99%"}, {"frequency_cm-1": 152, "symmetry": "Au (∥ b)", "relative_intensity": 5, "raman_active": false, "kinetic_energy": "Sr 70%, O 30%"}, {"frequency_cm-1": 155, "symmetry": "Bu (⊥ b)", "relative_intensity": 40, "raman_active": false, "kinetic_energy": "Sr 61%, O 34%"}, {"frequency_cm-1": 168, "symmetry": "Bu (⊥ b)", "relative_intensity": 5, "raman_active": false, "kinetic_energy": "Sr 75%, Mo 18%"}, {"frequency_cm-1": 181, "symmetry": "Bg", "relative_intensity": null, "raman_active": true, "kinetic_energy": "O 67%, Sr 33%", "motion": "turns MoO₆ groups"}, {"frequency_cm-1": 202, "symmetry": "Au (∥ b)", "relative_intensity": 26, "raman_active": false, "kinetic_energy": "O 72%, Sr 20%"}, {"frequency_cm-1": 212, "symmetry": "Bu (⊥ b)", "relative_intensity": 29, "raman_active": false, "kinetic_energy": "Sr 52%, Mo 25%, O 24%"}, {"frequency_cm-1": 253, "symmetry": "Au (∥ b)", "relative_intensity": 2, "raman_active": false, "kinetic_energy": "O 84%, Sr 16%", "motion": "bends MoO₆ groups"}, {"frequency_cm-1": 260, "symmetry": "Ag", "relative_intensity": null, "raman_active": true, "kinetic_energy": "O 99%", "motion": "turns MoO₆ groups"}, {"frequency_cm-1": 295, "symmetry": "Bu (⊥ b)", "relative_intensity": 2, "raman_active": false, "kinetic_energy": "O 86%", "motion": "bends MoO₆ groups"}, {"frequency_cm-1": 309, "symmetry": "Au (∥ b)", "relative_intensity": 50, "raman_active": false, "kinetic_energy": "Mo 59%, O 35%", "motion": "bends MoO₆ groups"}, {"frequency_cm-1": 333, "symmetry": "Bu (⊥ b)", "relative_intensity": 82, "raman_active": false, "kinetic_energy": "O 53%, Mo 43%", "motion": "bends MoO₆ groups"}, {"frequency_cm-1": 344, "symmetry": "Bu (⊥ b)", "relative_intensity": 76, "raman_active": false, "kinetic_energy": "O 51%, Mo 42%", "motion": "bends MoO₆ groups"}, {"frequency_cm-1": 414, "symmetry": "Bg", "relative_intensity": null, "raman_active": true, "kinetic_energy": "O 100%", "motion": "bends MoO₆ groups"}, {"frequency_cm-1": 420, "symmetry": "Ag", "relative_intensity": null, "raman_active": true, "kinetic_energy": "O 100%", "motion": "bends MoO₆ groups"}, {"frequency_cm-1": 444, "symmetry": "Ag", "relative_intensity": null, "raman_active": true, "kinetic_energy": "O 100%", "motion": "bends MoO₆ groups"}, {"frequency_cm-1": 501, "symmetry": "Bu (⊥ b)", "relative_intensity": 81, "raman_active": false, "kinetic_energy": "O 96%", "motion": "stretches Mo–O antisymmetrically"}, {"frequency_cm-1": 522, "symmetry": "Au (∥ b)", "relative_intensity": 100, "raman_active": false, "kinetic_energy": "O 94%", "motion": "stretches Mo–O antisymmetrically"}, {"frequency_cm-1": 539, "symmetry": "Ag", "relative_intensity": null, "raman_active": true, "kinetic_energy": "O 100%", "motion": "stretches Mo–O antisymmetrically"}, {"frequency_cm-1": 550, "symmetry": "Bg", "relative_intensity": null, "raman_active": true, "kinetic_energy": "O 100%", "motion": "stretches Mo–O antisymmetrically"}, {"frequency_cm-1": 556, "symmetry": "Bu (⊥ b)", "relative_intensity": 82, "raman_active": false, "kinetic_energy": "O 95%", "motion": "stretches Mo–O antisymmetrically"}, {"frequency_cm-1": 779, "symmetry": "Ag", "relative_intensity": null, "raman_active": true, "kinetic_energy": "O 100%", "motion": "stretches Mo–O symmetrically"}]}, "ground_state": {"method": "r²SCAN", "program": "dft", "energy_above_hull_meV_per_atom": 32, "magnetic_order": "none"}, "notes_on_the_results": {"notes": ["The second strongest line, at 556 cm⁻¹, is 82% as strong as the strongest, so a small error could make them change places.", "The Born charges, as means over directions and each element's atoms, are 2.69 for Sr, 7.39 for Mo and −2.58 for O. A line's dipole needn't follow from the mean Born charges, since their principal values run from −4.43 to −1.55 for O.", "The polar mode at 29 cm⁻¹ is so soft that a small error in the forces would move it far.", "The remaining notes are on the crystal's structure and ground state.", "The crystal lies 32 meV per atom above another structure of this formula, one built by analogy with a form of Sr₃WO₆, in space group P1."]}, "run_times": {"this_property": ["r²SCAN DFPT Γ-point phonons, permittivity and Born charges with their ground state (10 atoms, 5×5×5 k-mesh, further k-points of its own for the field's response): 21 s on 16 vCPUs (AMD EPYC)."]}}